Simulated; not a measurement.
{"formula": "Ag", "space_group": "Fm-3m", "property": "sound speeds, the Debye temperature, and rough estimates of the thermal conductivity", "method": {"name": "Christoffel's equation for sound, starting from the crystal as relaxed in PBE+D3", "program": "dft", "run_in": "PBE+D3", "by_quantity": ["Debye temperature, longitudinal speed of sound, transverse speed of sound: PBE+D3, from the elastic constants"], "in_general": "The elastic constants, from strained cells in the ground state's own method, give the speeds and the Debye temperature. Cahill's model gives the conductivity of a glass, and Slack's formula a rough one for the crystal, with no scattering calculated and the anharmonicity guessed from Poisson's ratio. In our test on 51 measured crystals, with r²SCAN's elastic constants, Slack's was typically off by a factor of 2.6, either way. The ground state's own program gives the stresses. Our own scripts fit the elastic constants to them, and apply the published formulas."}, "structure": {"cell": {"a": 4.073}, "sites": [["Ag", "4a", 0, 0, 0]], "relaxed_in": "PBE+D3", "starting_structure": "a measured one from the Crystallography Open Database"}, "values": {"longitudinal_sound_speed_of_a_polycrystal_in_km/s": 3.87, "shear_sound_speed_of_a_polycrystal_in_km/s": 1.82, "Debye_mean_of_the_sound_speeds_in_km/s": 2.01, "highest_sound_speed_in_any_direction_in_km/s": 4.16, "lowest_sound_speed_in_any_direction_in_km/s": 1.32, "acoustic_impedance_of_a_polycrystal_in_MRayl": 41.0, "Debye_temperature_from_the_elastic_constants_in_K": 234, "least_lattice_thermal_conductivity_at_300_K_by_Cahill's_model_in_W/(m_K)": 0.6, "lattice_thermal_conductivity_at_300_K_by_Slack's_formula_in_W/(m_K)": null}, "notes_on_the_results": {"notes": ["Sound, from the elastic constants by the DFT code's PBE+D3: in a polycrystal 3.87 km/s lengthwise and 1.82 in shear, from a bulk modulus of 112 GPa, a shear modulus of 35.1 GPa and a density of 10.60 g/cm³. Its acoustic impedance is 41.0 MRayl.", "The three waves' speeds in km/s are 3.59, 2.25 and 2.25 along a. Over all directions they range from 1.32 to 4.16.", "Debye temperature: 234 K, from a mean speed of 2.01 km/s, which is over the single crystal's directions and weights the slowest waves most.", "Cahill's model gives 0.60 W/(m K) at 300 K for the conductivity that its lattice would have as a glass, which is roughly the least that it could have.", "In PBE+D3 it is a metal, whose electrons carry and scatter heat, so Slack's estimate is left out."]}, "run_times": {"this_calculation": ["PBE+D3 relaxation in a fixed cell for the elastic constants, 2 runs (1 atom, 28×28×28 k-mesh, 1 step): 7 s each on 4 vCPUs (AMD EPYC)."]}}